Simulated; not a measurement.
{"formula": "YRh5In4", "space_group": "P4/mmm", "property": "plasma frequency and Fermi velocity", "method": {"name": "r²SCAN", "program": "The DFT code and BoltzTraP2 26.3.1", "known_error": "In our tests on 28 metals, its plasma frequencies missed the measured ones by 13% in the median and were mostly too high, most of all in the magnets Fe and FeSn, at 1.7 and 2.6 times the measured."}, "notes": ["BoltzTraP2 interpolated the bands from 5166 irreducible k-points. The sums over the Fermi surface are at 300 K, without spin–orbit coupling. The plasma frequency is Drude's, unscreened. All electrons are taken to have one mean free path λ, which isn't calculated. Correlations that make electrons heavier are left out."], "values": {"plasma_frequency_eV": 3.75, "rms_fermi_velocity_1e5_m_per_s": 3.99, "resistivity_times_mean_free_path_1e-16_ohm_m2": 16.5, "lowest_plasma_frequency_eV": 3.2, "highest_plasma_frequency_eV": 4.0, "resistivity_times_mean_free_path_along_best_axis_1e-16_ohm_m2": 13.2, "resistivity_times_mean_free_path_along_worst_axis_1e-16_ohm_m2": 32.1}, "structure": {"cell": {"a": 3.278, "c": 15.928}, "sites": [["Y", "1a", 0, 0, 0], ["Rh", "1d", 0.5, 0.5, 0.5], ["Rh", "2h", 0.5, 0.5, 0.1098], ["Rh", "2h", 0.5, 0.5, 0.3046], ["In", "2g", 0, 0, 0.2061], ["In", "2g", 0, 0, 0.402]], "relaxed_in": "r²SCAN", "starting_structure": "a calculated one from the Alexandria database"}, "ground_state": {"method": "r²SCAN", "program": "dft", "energy_above_hull_meV_per_atom": 67, "magnetic_order": "none"}, "notes_on_the_results": {"notes": ["The plasma frequency is 4.00 eV in the ab plane and 3.20 along c, with a root mean square of 3.75. On their own k-mesh, these sums have 0.58 states per eV and atom at the Fermi level.", "The resistivity times λ is 13.2 × 10⁻¹⁶ Ω m² in the ab plane and 32.1 along c, with a harmonic mean of 16.5."]}, "run_times": {"this_property": ["r²SCAN single point with band energies (10 atoms, 288 k-points, bands at 56 k-points): 11 s on 4 vCPUs (AMD EPYC).", "r²SCAN single point with band energies, 15 runs (10 atoms, 288 k-points): from 5 s (bands at 128 k-points) to 36 s (bands at 1,034 k-points) on 16 vCPUs, summing to 5.2 min.", "BoltzTraP2, band interpolation and Boltzmann transport, 5 runs (10 atoms): from 5 s (10 bands, 128 irreducible k-points) to 43 s (10 bands, 1,890 irreducible k-points) on 4 vCPUs (Intel Xeon), summing to 73 s.", "BoltzTraP2, band interpolation and Boltzmann transport (10 atoms, 10 bands, 5,166 irreducible k-points): 2.1 min on 32 vCPUs (Intel Xeon).", "Together these used 2.6 vCPU-hours."]}}